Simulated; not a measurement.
{"formula": "Ca2La4Ti5O18", "space_group": "R-3m", "property": "band gap", "method": {"name": "HSE06, without phonons or spin–orbit coupling, but for the values that name the coupling", "program": "dft", "known_error": "In our tests on 25 oxides of early transition metals to which it gave 2 to 4 eV, HSE06 missed the measured gap, mostly an edge of absorption, by 0.4 eV on average, and was usually too wide."}, "structure": {"cell": {"a": 5.491, "c": 39.697}, "sites": [["Ca", "6c", 0, 0, 0.3635], ["La", "6c", 0, 0, 0.0872], ["La", "6c", 0, 0, 0.1881], ["Ti", "3a", 0, 0, 0], ["Ti", "6c", 0, 0, 0.2775], ["Ti", "6c", 0, 0, 0.4498], ["O", "18h", 0.1606, 0.8394, 0.1379], ["O", "18h", 0.1665, 0.8335, 0.4169], ["O", "18h", 0.1656, 0.8344, 0.9718]], "relaxed_in": "r²SCAN", "starting_structure": "a calculated one from the Materials Project"}, "values": {"band_gap_eV": 3.87, "gap_type": "direct", "valence_top_at": "Γ", "conduction_bottom_at": "Γ", "least_direct_gap_eV": 3.87, "band_gap_with_spin_orbit_eV": 3.86}, "ground_state": {"method": "r²SCAN", "program": "dft", "energy_above_hull_meV_per_atom": 54, "band_gap_eV": 2.8, "magnetic_order": "none"}, "notes_on_the_results": {"notes": ["The gap with spin–orbit coupling is HSE06's, less the 0.01 eV that the coupling takes from the gap in r²SCAN on this structure."]}, "run_times": {"this_property": ["HSE06 single point with band energies (29 atoms, 49 k-points, bands at 4 k-points): 60 s on 16 vCPUs (AMD EPYC).", "r²SCAN+SOC single point with band energies (29 atoms, 49 k-points, with a search for the band edges over many further k-points): 29 s on 16 vCPUs (AMD EPYC).", "Together these used 24 vCPU-minutes.", "Of these, the runs added for a study of the band edges with spin–orbit coupling (methods run: r²SCAN+SOC) used 7.7 vCPU-minutes.", "A calculation may also rest on runs that weren't added for it."]}}